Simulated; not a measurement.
{"formula": "Ag3I2Cl", "space_group": "P3m1", "property": "effective masses", "method": {"name": "r²SCAN+rVV10 without spin–orbit coupling or phonons, as the bare bands' conductivity masses, averaged over each edge's carriers at 300 K", "program": "The DFT code and BoltzTraP2 26.3.1", "known_error": "In our tests against HSE06 with spin–orbit coupling, r²SCAN's mean masses were 8% off for the electrons of 12 semiconductors and 13% off for the holes of nine, which were mostly too light."}, "notes": ["A carrier's mass is the harmonic mean over directions.", "The distance to the next band is the least at one k-point, among the states within 0.1 eV of the edge.", "Spin–orbit coupling on its heavy atoms can change the masses markedly.", "Spin–orbit coupling splits a degenerate valence top, and can make the holes' density-of-states mass lighter.", "The remaining notes are on the crystal's structure and ground state.", "r²SCAN+rVV10 puts Cu's and Ag's filled d levels too high, so such a compound's gap is typically 1 to 2 eV too narrow, and can close.", "With spin–orbit coupling a gap in r²SCAN+rVV10 is usually too narrow, so it needn't be nearer the real one than the gap without."], "caution": "The crystal's structure or ground state is in some doubt; see the notes after the results.", "structure": {"cell": {"a": 4.496, "c": 10.816}, "sites": [["Ag", "1a", 0, 0, 0], ["Ag", "1b", "1/3", "2/3", 0.3615], ["Ag", "1c", "2/3", "1/3", 0.6462], ["I", "1a", 0, 0, 0.741], ["I", "1b", "1/3", "2/3", 0.0991], ["Cl", "1c", "2/3", "1/3", 0.4083]], "relaxed_in": "r²SCAN+rVV10", "starting_structure": "a calculated one from the Alexandria database"}, "values": {"electron_mass_mₑ": 0.26, "electron_masses_by_direction_mₑ": {"in the ab plane": 0.27, "along c": 0.23}, "electron_density_of_states_mass_mₑ": 0.25, "effective_density_of_conduction_states_at_300_K_per_cm3": 3.1e+18, "conduction_bottom_at": "Γ", "distance_to_the_next_conduction_band_eV": 1.75, "hole_mass_mₑ": 1.1, "hole_masses_by_direction_mₑ": {"in the ab plane": 0.75, "along c": 12}, "hole_density_of_states_mass_mₑ": 2.3, "effective_density_of_valence_states_at_300_K_per_cm3": 9e+19, "valence_top_at": "Γ", "distance_to_the_next_valence_band_eV": 0.0}, "ground_state": {"method": "r²SCAN+rVV10", "program": "dft", "energy_above_hull_meV_per_atom": 59, "magnetic_order": "none"}, "notes_on_the_results": {"notes": ["Two bands meet at the valence top, to within 5 meV.", "The remaining notes are on the crystal's structure and ground state.", "Another structure of this formula, one from Alexandria in space group Imm2, lies 10 meV per atom below the crystal."]}, "run_times": {"this_property": ["r²SCAN+rVV10 single point with band energies, 4 runs (6 atoms, 75 k-points): from 15 s (bands at 43 k-points) to 23 s (bands at 83 k-points) on 4 vCPUs, summing to 73 s.", "r²SCAN+rVV10 single point with band energies, 2 runs (6 atoms, 75 k-points, bands at 320 k-points): 12 s each on 16 vCPUs (Intel Xeon).", "BoltzTraP2, band interpolation and Boltzmann transport (6 atoms, 6 bands, 280 irreducible k-points): 18 s on 4 vCPUs (AMD EPYC).", "Together these used 12 vCPU-minutes."]}}